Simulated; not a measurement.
{"formula": "CaAgAs", "space_group": "P-62m", "property": "Raman spectrum", "method": {"name": "harmonic modes at Γ, from force constants by perturbation theory in r²SCAN", "program": "The DFT code, with our own scripts for the modes and their symmetries", "known_error": "In our tests on 8 metals, half of 23 measured Raman lines were met within 2.1%, but three were 13 to 15% off."}, "notes": ["Only a few kinds of bond are examined in naming a mode's motion, so it may also stretch others.", "The lines' areas aren't calculated.", "The k-points can move a metal's low modes far: in our tests a denser mesh raised one by half in one metal, and made a large imaginary one real in another."], "caution": "Some of these results are doubtful; see the notes after them.", "structure": {"cell": {"a": 7.205, "c": 4.28}, "sites": [["Ca", "3f", 0.413, 0, 0], ["Ag", "3g", 0.7498, 0, 0.5], ["As", "1a", 0, 0, 0], ["As", "2d", "1/3", "2/3", 0.5]], "relaxed_in": "r²SCAN", "starting_structure": "a measured one from the Crystallography Open Database"}, "values": {"lines_allowed_by_symmetry": 10, "strongest_line_cm-1": null, "strongest_line_percent_of_area": null, "strongest_line_efficiency_1e-9_per_cm_per_sr": null, "total_efficiency_1e-9_per_cm_per_sr": null, "lines": [{"frequency_cm-1": 72, "symmetry": "E″", "kinetic_energy_and_motion": "Ag 100%"}, {"frequency_cm-1": 72, "symmetry": "E′", "kinetic_energy_and_motion": "Ag 89%"}, {"frequency_cm-1": 104, "symmetry": "A1′", "kinetic_energy_and_motion": "Ag 91%; stretches Ag–As"}, {"frequency_cm-1": 115, "symmetry": "E′", "kinetic_energy_and_motion": "Ag 49%, As 25%, Ca 25%; stretches Ag–As"}, {"frequency_cm-1": 140, "symmetry": "E′", "kinetic_energy_and_motion": "As 81%, Ca 17%; stretches Ag–As"}, {"frequency_cm-1": 164, "symmetry": "E″", "kinetic_energy_and_motion": "Ca 100%"}, {"frequency_cm-1": 173, "symmetry": "A1′", "kinetic_energy_and_motion": "Ca 91%"}, {"frequency_cm-1": 173, "symmetry": "E′", "kinetic_energy_and_motion": "As 86%; stretches Ag–As"}, {"frequency_cm-1": 181, "symmetry": "E′", "kinetic_energy_and_motion": "Ca 54%, As 45%"}, {"frequency_cm-1": 207, "symmetry": "E′", "kinetic_energy_and_motion": "Ca 81%, As 18%"}], "optical_modes_by_where_symmetry_allows_them": {"Raman": "2A1′ + 2E″", "infrared": "3A2″", "Raman and infrared": "6E′", "neither Raman nor infrared": "A1″ + 2A2′"}}, "ground_state": {"method": "r²SCAN", "program": "dft", "energy_above_hull_meV_per_atom": 0, "magnetic_order": "none"}, "notes_on_the_results": {"notes": ["In r²SCAN the crystal has no gap, so any laser would be in resonance.", "A separate calculation of its harmonic spectrum, by frozen waves, found no imaginary mode at its own wavevectors.", "The remaining notes are on the crystal's structure and ground state.", "The ground state's bands, in r²SCAN, touch or overlap only slightly, and that functional can close a real gap."]}, "run_times": {"this_property": ["r²SCAN DFPT Γ-point phonons with their ground state (9 atoms, 588 k-points): 11 min on 16 vCPUs (AMD EPYC)."]}}